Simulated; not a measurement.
{"material": "amorphous SiO₂/largely crystalline HfO₂ with an oxide layer of Al, at 10.9×10¹⁴ cations/cm²", "family": "thinner and thicker dipole layers between amorphous silica and largely crystalline hafnia", "design": {"dopant": "Al", "codopant": null, "share": 50, "cations": 12}, "added_cations_1e14_per_cm2": {"Al": 10.88}, "method": "Learned potentials made this structure. NEP89 quenched the two films, and PET-MAD relaxed them, and then, with every mass set to 25 u, melted the middle of the stack at 5000 K, held it at 3200 K for 4.5 ps, cooled it to 1400 K in 9 ps and then to 100 K, and relaxed it. r²SCAN at 500 eV (PAW, Γ point, dipole correction) then relaxed it for up to 12 steps, towards 0.12 eV/Å. Atoms tagged 0 stayed where the potentials put them, and those tagged 2 moved as one body. The undoped stacks' and crystalline oxides' values were calculated beforehand in the DFT code, with the same PAW files. A threshold shift is the vacuum step of a blank, which is the same stack with a layer of HfO₂, less this stack's. The blank's layer has as many cations as this one. What HSE06 adds to the blank is taken from a blank with eight. No cell was tested for whether bonds still join the silica to the hafnia.", "check_against_measurements": "At this dose the method failed its check. With La, Al and Y, mean shifts from the blank were 0.37 V off, where predicting no shift gives 0.29, though the three came out in the measured order. From the stack with no layer, which wasn't the check's zero, they were 0.20 V off. The measured values were interpolated or scaled from other doses, and the other elements and quantities are unchecked at this one. Measured with Al alone, in other stacks: +40 mV for each 10¹⁴/cm² (Suarez-Segovia et al., IEEE Electron Device Letters), and +0.12 V for 0.56 nm of its oxide (Zheng et al., IEEE Transactions on Electron Devices, 2022).", "limits": "There is no silicon channel, gate metal or fixed charge, and the layer was put at the interface by hand. The potentials have no explicit long-range electrostatics. PET-MAD's energies favour large dipoles more than r²SCAN's do, so it probably exaggerates differences between layers. The slab's free faces can set its gap. The melt's height is fixed by an assumed volume for each oxide, which the added thickness mostly repeats.", "note": "This is one small glass. Its step scatters from glass to glass by 0.6 to 1.2 V, depending on the layer, so only the mean of many is a prediction. A state's shares are as the DFT code divides it among the atoms, and another division would give other shares.", "zero_of_the_shifts": "The blank only adds HfO₂ to HfO₂, which should shift nothing, yet its vacuum step lies 0.41 ± 0.05 V from that of the stack with no layer, for an unknown cause. So the zero of these shifts is unsure by about that much, and those from the blank were mostly more negative than the measured ones.", "threshold_shift_of_all_cells_V": {"mean": 0.295, "standard_error": 0.088, "cells": 125, "mean_from_the_stack_with_no_layer": 0.718}, "r2SCAN": {"vacuum_step_hafnia_less_silica_eV": -0.828, "slab_gap_eV": 3.722, "highest_filled_state_shares": {"O": 0.94, "Si": 0.0, "Hf": 0.01, "Al": 0.04}, "lowest_empty_state_shares": {"O": 0.53, "Si": 0.45, "Hf": 0.0, "Al": 0.02}, "threshold_shift_V": -0.915, "largest_force_left_eV_per_angstrom": 0.259, "dopants": {"Al": {"effective_coordination_number": 4.33, "oxygen_bond_angstrom": 1.807, "share_of_its_oxygens_on_Si": 0.37, "share_of_its_oxygens_on_Hf": 0.51}}, "Si_O_Si_bridges": 41, "oxygens_on_one_Si": 13, "O_O_bonds": 0}, "structure_from_the_learned_potentials": {"cell_angstrom": [10.5, 10.5, 29.0], "elements": "O O O O Si O O Si Si Si O O Si O O O O Si Si O O O O O Si Si O Si O O O O O Si Si Si O Si Si Si Si O O O O O O Si O O O O O O O O O O Si Si Si O O Si O O Si O O O Si O O O O O Hf O O Hf O O O O Hf O O O O O O O Hf O Hf O Hf O O Hf O O Hf Hf Hf Hf O Hf Hf O O Hf O O Hf O O O O O O Hf Hf O Hf O O O O O Hf Hf Hf O O Hf O Hf O O Hf O O O O O Al O O O Al Al O O O Al Al Al Al Al O O O O Al O O O O O Al Al Al O", "tags": "101101000001100010010001011001010111111110001101100101011110111010010001211112222122122111112211122211121112211212122121211121121212222212211222111111111111111111111111111111", "positions_angstrom": [[3.057, 6.6, 11.962], [8.428, 9.501, 7.2], [1.103, 2.737, 9.36], [1.024, 7.845, 13.152], [6.46, 1.243, 5.724], [8.89, 8.861, 11.606], [7.334, 5.438, 5.441], [0.918, 10.482, 6.238], [5.293, 10.36, 7.969], [8.407, 6.592, 5.899], [3.147, 2.494, 5.807], [8.476, 2.703, 15.054], [7.618, 9.494, 10.833], [2.041, 4.934, 5.777], [6.105, 4.55, 7.691], [6.341, 0.931, 7.316], [5.13, 0.121, 9.536], [0.314, 2.493, 8.051], [7.405, 8.448, 7.896], [1.593, 10.492, 10.037], [0.814, 1.424, 6.961], [8.409, 8.034, 5.069], [5.873, 8.886, 7.507], [4.679, 5.046, 10.139], [0.693, 5.272, 6.645], [6.066, 0.659, 12.692], [5.201, 1.593, 11.676], [3.574, 0.929, 5.852], [9.287, 2.164, 8.444], [5.678, 2.788, 9.274], [3.861, 0.274, 7.328], [5.086, 0.426, 13.934], [2.281, 0.068, 5.34], [0.74, 9.524, 9.055], [1.932, 6.467, 13.187], [7.871, 2.976, 13.6], [2.328, 4.541, 10.622], [0.596, 6.47, 9.397], [9.126, 1.028, 9.649], [6.355, 4.657, 15.325], [0.96, 0.823, 11.355], [7.872, 6.982, 7.391], [10.147, 10.115, 5.29], [5.003, 0.852, 5.054], [6.462, 9.743, 11.955], [0.865, 8.006, 9.674], [0.218, 3.897, 7.31], [4.935, 1.632, 10.12], [3.442, 2.155, 9.84], [9.927, 5.966, 5.874], [1.153, 6.205, 7.873], [6.525, 3.893, 13.913], [7.592, 0.254, 5.064], [1.072, 10.409, 12.598], [3.555, 4.084, 7.818], [7.697, 0.53, 10.166], [3.81, 4.333, 12.853], [8.832, 3.819, 12.601], [2.219, 2.956, 10.455], [6.264, 4.364, 6.059], [3.629, 5.135, 11.457], [9.766, 10.117, 9.155], [10.234, 5.715, 10.458], [4.898, 4.13, 8.731], [1.794, 2.158, 11.77], [6.743, 2.852, 5.609], [3.355, 4.049, 6.192], [0.956, 5.224, 12.904], [0.94, 9.397, 7.442], [4.732, 4.597, 5.504], [8.635, 9.6, 5.591], [7.402, 8.515, 9.527], [4.605, 9.575, 22.131], [8.91, 9.594, 18.435], [0.79, 7.789, 19.937], [6.485, 1.148, 17.191], [10.007, 4.475, 17.859], [7.374, 0.828, 23.89], [2.076, 9.573, 21.924], [0.834, 2.575, 23.513], [7.373, 7.831, 23.902], [8.826, 6.052, 18.456], [7.373, 4.324, 23.896], [4.93, 4.329, 23.939], [4.687, 0.969, 18.585], [4.93, 7.823, 23.942], [4.609, 2.577, 22.126], [8.593, 7.822, 20.244], [8.534, 0.801, 20.338], [8.118, 4.303, 20.303], [3.413, 2.635, 18.017], [4.279, 0.13, 16.462], [6.078, 2.576, 23.519], [9.852, 9.574, 22.133], [4.866, 4.277, 17.794], [5.86, 5.905, 18.482], [7.452, 2.422, 19.824], [4.931, 0.828, 23.942], [7.324, 6.084, 21.941], [6.077, 9.575, 23.522], [3.408, 5.802, 18.168], [3.314, 7.706, 20.19], [10.449, 0.754, 17.844], [0.828, 6.076, 23.515], [1.984, 2.692, 19.775], [1.876, 9.537, 19.839], [0.848, 0.819, 19.729], [3.49, 7.825, 22.41], [6.073, 6.076, 23.522], [0.676, 4.406, 19.744], [0.796, 2.78, 17.83], [8.737, 7.827, 22.424], [1.731, 0.838, 16.803], [7.323, 9.577, 21.937], [7.355, 6.194, 19.85], [4.607, 6.077, 22.122], [10.186, 4.329, 23.944], [9.128, 0.603, 16.365], [2.127, 7.828, 23.888], [6.08, 0.656, 19.936], [9.853, 6.079, 22.129], [1.959, 5.982, 19.747], [7.321, 9.546, 19.746], [3.189, 4.302, 20.297], [3.493, 4.326, 22.407], [8.727, 2.667, 18.105], [5.657, 2.985, 19.084], [2.08, 2.578, 21.924], [3.347, 1.087, 20.242], [2.127, 4.322, 23.882], [4.593, 7.696, 18.584], [3.495, 0.826, 22.408], [8.741, 4.328, 22.422], [10.186, 0.827, 23.942], [9.856, 2.579, 22.13], [0.832, 9.573, 23.514], [0.928, 6.247, 17.794], [8.744, 0.827, 22.419], [2.126, 0.823, 23.878], [6.07, 7.862, 20.053], [9.906, 7.829, 18.376], [2.077, 6.082, 21.929], [10.184, 7.824, 23.946], [7.329, 2.581, 21.935], [9.715, 5.026, 16.048], [2.284, 4.37, 16.197], [9.817, 5.202, 12.383], [9.985, 1.379, 10.973], [5.942, 9.197, 17.981], [3.159, 7.867, 16.867], [2.622, 9.628, 16.819], [8.819, 6.36, 15.351], [2.474, 9.834, 14.939], [9.259, 7.828, 16.326], [7.119, 9.433, 15.325], [3.318, 4.276, 14.613], [9.639, 8.172, 12.976], [1.129, 9.455, 13.962], [6.03, 10.102, 16.424], [2.386, 6.192, 16.602], [9.884, 9.33, 14.302], [7.395, 1.534, 13.004], [3.127, 2.401, 15.021], [4.733, 4.811, 15.651], [3.673, 0.718, 14.851], [9.15, 6.555, 13.484], [2.603, 6.208, 14.653], [0.928, 9.317, 17.846], [6.615, 3.719, 16.668], [7.114, 6.046, 15.43], [8.781, 9.481, 15.688], [2.202, 2.605, 16.62], [7.842, 2.141, 16.574], [3.432, 9.713, 18.572]]}, "structure_after_r2SCAN": {"cell_angstrom": [10.5, 10.5, 29.0], "elements": "O O O O Si O O Si Si Si O O Si O O O O Si Si O O O O O Si Si O Si O O O O O Si Si Si O Si Si Si Si O O O O O O Si O O O O O O O O O O Si Si Si O O Si O O Si O O O Si O O O O O Hf O O Hf O O O O Hf O O O O O O O Hf O Hf O Hf O O Hf O O Hf Hf Hf Hf O Hf Hf O O Hf O O Hf O O O O O O Hf Hf O Hf O O O O O Hf Hf Hf O O Hf O Hf O O Hf O O O O O Al O O O Al Al O O O Al Al Al Al Al O O O O Al O O O O O Al Al Al O", "tags": "101101000001100010010001011001010111111110001101100101011110111010010001211112222122122111112211122211121112211212122121211121121212222212211222111111111111111111111111111111", "positions_angstrom": [[3.269, 6.694, 11.819], [8.428, 9.501, 7.2], [1.205, 2.745, 9.282], [1.208, 7.936, 12.833], [6.46, 1.243, 5.724], [9.079, 8.887, 11.508], [7.334, 5.438, 5.441], [0.918, 10.482, 6.238], [5.293, 10.36, 7.969], [8.407, 6.592, 5.899], [3.147, 2.494, 5.807], [8.798, 2.652, 14.664], [7.758, 9.421, 10.765], [2.041, 4.934, 5.777], [6.105, 4.55, 7.691], [6.341, 0.931, 7.316], [5.078, 0.136, 9.53], [0.314, 2.493, 8.051], [7.405, 8.448, 7.896], [1.618, 10.605, 10.015], [0.814, 1.424, 6.961], [8.409, 8.034, 5.069], [5.873, 8.886, 7.507], [4.794, 5.146, 10.027], [0.693, 5.272, 6.645], [6.365, 0.583, 12.585], [5.279, 1.442, 11.734], [3.574, 0.929, 5.852], [9.287, 2.164, 8.444], [5.634, 2.772, 9.305], [3.861, 0.274, 7.328], [5.627, 0.332, 14.002], [2.281, 0.068, 5.34], [0.814, 9.565, 9.065], [2.109, 6.563, 13.014], [8.16, 2.942, 13.243], [2.399, 4.72, 10.408], [0.718, 6.523, 9.391], [9.144, 0.996, 9.617], [6.643, 4.576, 14.975], [0.999, 0.974, 11.336], [7.872, 6.982, 7.391], [10.147, 10.115, 5.29], [5.003, 0.852, 5.054], [6.614, 9.628, 11.895], [1.033, 8.049, 9.664], [0.218, 3.897, 7.31], [4.927, 1.62, 10.192], [3.455, 2.232, 10.108], [9.927, 5.966, 5.874], [1.153, 6.205, 7.873], [6.779, 3.803, 13.561], [7.592, 0.254, 5.064], [1.424, 10.664, 12.585], [3.555, 4.084, 7.818], [7.71, 0.446, 10.057], [3.945, 4.305, 12.57], [9.08, 3.823, 12.262], [2.192, 3.124, 10.451], [6.264, 4.364, 6.059], [3.736, 5.24, 11.28], [9.814, 10.097, 9.134], [10.291, 5.788, 10.393], [4.898, 4.13, 8.731], [1.566, 2.462, 11.746], [6.743, 2.852, 5.609], [3.355, 4.049, 6.192], [1.173, 5.299, 12.721], [0.94, 9.397, 7.442], [4.732, 4.597, 5.504], [8.635, 9.6, 5.591], [7.45, 8.426, 9.514], [5.157, 9.471, 21.708], [9.212, 9.376, 17.78], [1.274, 7.651, 19.564], [6.857, 1.089, 16.725], [10.446, 4.363, 17.479], [7.926, 0.725, 23.468], [2.628, 9.469, 21.502], [1.386, 2.471, 23.09], [7.926, 7.727, 23.48], [9.259, 5.926, 18.073], [7.926, 4.22, 23.474], [5.482, 4.225, 23.516], [5.175, 0.829, 18.194], [5.482, 7.719, 23.519], [5.161, 2.473, 21.703], [9.102, 7.746, 19.814], [9.094, 0.684, 19.831], [8.627, 4.203, 19.903], [3.834, 2.518, 17.595], [4.592, 0.047, 16.181], [6.631, 2.472, 23.097], [10.404, 9.471, 21.711], [5.28, 4.161, 17.507], [6.267, 5.8, 18.169], [7.93, 2.32, 19.427], [5.484, 0.724, 23.519], [7.877, 5.98, 21.519], [6.629, 9.471, 23.1], [3.808, 5.665, 17.737], [3.822, 7.586, 19.792], [10.868, 0.699, 17.511], [1.381, 5.972, 23.093], [2.497, 2.576, 19.386], [2.304, 9.408, 19.476], [1.36, 0.723, 19.364], [4.043, 7.721, 21.988], [6.625, 5.972, 23.1], [1.201, 4.292, 19.379], [1.212, 2.664, 17.486], [9.29, 7.723, 22.001], [2.091, 0.741, 16.393], [7.876, 9.473, 21.515], [7.821, 6.088, 19.452], [5.16, 5.974, 21.7], [10.738, 4.225, 23.521], [9.522, 0.63, 16.07], [2.679, 7.725, 23.466], [6.608, 0.558, 19.544], [10.406, 5.975, 21.707], [2.454, 5.865, 19.354], [7.775, 9.441, 19.283], [3.754, 4.197, 19.857], [4.046, 4.223, 21.985], [9.108, 2.655, 17.705], [6.122, 2.857, 18.728], [2.632, 2.474, 21.502], [3.892, 1.03, 19.856], [2.679, 4.218, 23.459], [5.049, 7.629, 18.172], [4.048, 0.722, 21.985], [9.294, 4.224, 22.0], [10.739, 0.723, 23.519], [10.408, 2.475, 21.707], [1.384, 9.469, 23.092], [1.336, 6.141, 17.424], [9.296, 0.723, 21.997], [2.679, 0.72, 23.456], [6.58, 7.797, 19.624], [10.368, 7.667, 18.01], [2.63, 5.978, 21.506], [10.737, 7.72, 23.524], [7.881, 2.477, 21.513], [10.058, 4.866, 15.692], [2.566, 4.258, 15.758], [10.036, 5.239, 12.169], [9.969, 1.331, 10.963], [6.277, 9.233, 17.593], [3.58, 7.791, 16.595], [3.006, 9.521, 16.509], [9.152, 6.225, 15.072], [2.882, 9.658, 14.616], [9.726, 7.626, 16.002], [7.57, 9.228, 15.093], [3.647, 4.073, 14.302], [9.831, 8.202, 12.886], [1.404, 9.475, 13.755], [6.354, 10.098, 15.875], [2.775, 6.123, 16.235], [10.205, 9.338, 14.194], [7.685, 1.492, 12.649], [3.499, 2.266, 14.65], [5.023, 4.734, 15.293], [3.992, 0.587, 14.586], [9.383, 6.55, 13.266], [2.782, 6.409, 14.455], [1.315, 9.238, 17.495], [6.933, 3.635, 16.301], [7.443, 5.936, 15.102], [9.161, 9.366, 15.693], [2.571, 2.502, 16.249], [8.241, 2.078, 16.193], [3.826, 9.631, 18.25]]}, "run_times": ["melt and quench of 2 cells with the learned potential PET-MAD, 64 runs (174 atoms): 3,056 to 6,190 s each on 4 vCPUs (AMD EPYC).", "r²SCAN relaxation, 128 runs (174 atoms): 103 to 1,002 s each on 16 vCPUs (AMD EPYC, Intel Xeon).", "HSE06 single point, 4 runs (174 atoms): 357 to 930 s each on 16 vCPUs (AMD EPYC, Intel Xeon)."]}